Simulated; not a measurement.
{"formula": "Pt12InSb3", "space_group": "Fmm2", "property": "plasma frequency and Fermi velocity", "method": {"name": "r²SCAN", "program": "The DFT code and BoltzTraP2 26.3.1", "known_error": "In our tests on 28 metals, its plasma frequencies missed the measured ones by 13% in the median and were mostly too high, most of all in the magnets Fe and FeSn, at 1.7 and 2.6 times the measured."}, "notes": ["BoltzTraP2 interpolated the bands from 366 irreducible k-points. The sums over the Fermi surface are at 300 K, without spin–orbit coupling. The plasma frequency is Drude's, unscreened. All electrons are taken to have one mean free path λ, which isn't calculated. Correlations that make electrons heavier are left out."], "structure": {"cell": {"a": 5.61, "b": 5.665, "c": 33.893}, "sites": [["Pt", "4a", 0, 0, 0], ["Pt", "4a", 0, 0, 0.1187], ["Pt", "4a", 0, 0, 0.2402], ["Pt", "4a", 0, 0, 0.3611], ["Pt", "8b", 0.25, 0.25, 0.0591], ["Pt", "8b", 0.25, 0.25, 0.1799], ["Pt", "8b", 0.25, 0.25, 0.3009], ["Pt", "8c", 0, 0.2457, 0.9295], ["In", "4a", 0, 0, 0.7411], ["Sb", "4a", 0, 0, 0.4946], ["Sb", "4a", 0, 0, 0.6211], ["Sb", "4a", 0, 0, 0.8613]], "relaxed_in": "r²SCAN", "starting_structure": "a calculated one from the Alexandria database"}, "values": {"plasma_frequency_eV": 2.41, "rms_fermi_velocity_1e5_m_per_s": 3.33, "resistivity_times_mean_free_path_1e-16_ohm_m2": 30.7, "lowest_plasma_frequency_eV": 1.27, "highest_plasma_frequency_eV": 2.95, "resistivity_times_mean_free_path_along_best_axis_1e-16_ohm_m2": 21.9, "resistivity_times_mean_free_path_along_worst_axis_1e-16_ohm_m2": 93.1}, "ground_state": {"method": "r²SCAN", "program": "dft", "energy_above_hull_meV_per_atom": 61, "magnetic_order": "none"}, "notes_on_the_results": {"notes": ["The plasma frequency is 2.95 eV along a, 2.66 along b and 1.27 along c, with a root mean square of 2.41. On their own k-mesh, these sums have 0.34 states per eV and atom at the Fermi level.", "The resistivity times λ is 21.9 × 10⁻¹⁶ Ω m² along a, 24.1 along b and 93.1 along c, with a harmonic mean of 30.7."]}, "run_times": {"this_property": ["r²SCAN single point with band energies, 5 runs (16 atoms, 200 k-points): from 23 s (bands at 67 k-points) to 4.3 min (bands at 320 k-points) on 16 vCPUs, summing to 7.6 min.", "BoltzTraP2, band interpolation and Boltzmann transport, 3 runs (16 atoms, 10 bands): from 3 s (160 irreducible k-points) to 6 s (366 irreducible k-points) on 4 vCPUs (Intel Xeon), summing to 13 s.", "Together these used 2.0 vCPU-hours."]}}